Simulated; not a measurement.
{"formula": "AlP", "space_group": "F-43m", "property": "the elastic constants, and the bulk, shear and Young's moduli, in a hybrid", "method": {"name": "small strains in a hybrid, starting from the crystal as relaxed in PBE0", "program": "dft", "run_in": "PBE0", "as_run": ["The DFT code strained the relaxed crystal in PBE0. Its stresses are corrected for a coarse k-mesh by runs of r²SCAN."], "in_general": "The crystal is strained slightly along each independent direction, in the hybrid that relaxed it and its own magnetic order. Each cell's atoms are relaxed on a coarse k-mesh, and r²SCAN's change of stress on a fine one corrects for that, except in a magnetic or correlated insulator, or where a strain nearly closes r²SCAN's gap. The moduli are Hill's means at 0 K. The DFT code relaxes the crystal and each strained cell's atoms, and gives the stresses. Our own scripts combine them and fit the constants."}, "notes": ["The DFT code strained the relaxed crystal in PBE0. Its stresses are corrected for a coarse k-mesh by runs of r²SCAN."], "values": {"bulk_modulus_in_GPa": 91, "shear_modulus_in_GPa": 51, "Young's_modulus_in_GPa": 130}, "structure": {"cell": {"a": 5.476}, "sites": [["Al", "4a", 0, 0, 0], ["P", "4c", 0.25, 0.25, 0.25]], "relaxed_in": "PBE0", "starting_structure": "a measured one from the Crystallography Open Database"}, "notes_on_the_results": {"notes": ["Elastic constants in GPa (atoms relaxed under strains of about 1%): C₁₁ = 138, C₁₂ = 67.4, C₄₄ = 66.1.", "A polycrystal, by Hill's mean: bulk modulus 90.9 GPa, shear modulus 51.3 GPa, Young's modulus 130 GPa, Poisson's ratio 0.26.", "Held at the hybrid's lattice and not its own, and with its atoms relaxed, r²SCAN gives a bulk modulus of 91.0 GPa and a shear modulus of 51.6 GPa."]}, "run_times": {"this_calculation": ["r²SCAN relaxation in a fixed cell for the elastic constants, 3 runs (2 atoms, 432 k-points): from 2 s (1 step) to 8 s (3 steps) on 4 vCPUs (AMD EPYC), summing to 18 s.", "PBE0 relaxation in a fixed cell for the elastic constants, 2 runs (2 atoms, 5×5×5 k-mesh, 1 step): 7 s each on 16 vCPUs (AMD EPYC).", "r²SCAN single point for the elastic constants, 4 runs (2 atoms): from 1 s (5×5×5 k-mesh) to 2 s (432 k-points) on 4 vCPUs (AMD EPYC), summing to 7 s.", "Together these used 5.4 vCPU-minutes."]}}